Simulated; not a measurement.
{"formula": "La2Ag3AuSn4", "space_group": "P-4m2", "property": "orbital make-up of the electronic states", "method": {"name": "r²SCAN, with Löwdin's projections of the states", "program": "our DFT code", "known_error": "In our tests on 61 crystals, our DFT code and VASP agreed within 0.05 eV on a centre and 1 point on a share nine times in ten, but another choice of orbitals often changes a share by 10 to 60% of itself, and typically moves a centre by 0.1 eV, or by 0.3 for an early metal's d and 0.7 for a metal's p."}, "notes": ["Our DFT code projects the states on free atoms' orbitals, made orthogonal by Löwdin's method, and our own script averages over energy, so counts and shares are approximate.", "A shell's centre is the mean energy of the middle 80% of its filled states, over all its element's atoms, and its marks are the means around their 10% and 90% points. Its count includes its share of the bonds, so a formally empty shell has one too.", "Energies are from the Fermi level, and states are counted down to −12 eV, or −17 for La 5d, Sn 5s and Sn 5p. A shell may have gaps between its marks, so its centre is a mean and needn't be a level. Weight in a distant band can pull a mark far out, and the centre too.", "Densities of states are of both spins, and are converged to about 5%, except beside narrow peaks and in dips. Those at the Fermi level are averaged over about 0.1 eV, so beside a steep edge they take in its tail.", "The rest of the states lies in shells that aren't named, such as most elements' outer s, or in no orbital, as between the atoms. Most metals' empty p shells aren't projected on, so their neighbours' counts and shares take in part of that weight.", "The d shell of La is wide enough to take in part of the neighbours' states, so its weight in the filled states and at the Fermi level can be too high.", "The f shell of La is empty in the free atom, so its count is mixed in from other states, and its weight in the filled states and at the Fermi level depends much on the projection.", "These states are calculated without spin–orbit coupling, which would split Au 5d and Sn 5p."], "structure": {"cell": {"a": 4.62, "c": 11.521}, "sites": [["La", "2g", 0, 0.5, 0.2365], ["Ag", "1a", 0, 0, 0], ["Ag", "2g", 0, 0.5, 0.6389], ["Au", "1b", 0.5, 0.5, 0], ["Sn", "1c", 0.5, 0.5, 0.5], ["Sn", "1d", 0, 0, 0.5], ["Sn", "2g", 0, 0.5, 0.8687]], "relaxed_in": "r²SCAN", "starting_structure": "a calculated one from the Alexandria database"}, "values": {"filled_shells": {"La 5d": {"electrons_per_atom": 2.1, "centre_eV": -2.13, "lower_mark_eV": -6.7, "upper_mark_eV": -0.3}, "La 4f": {"electrons_per_atom": 0.2, "centre_eV": -1.4, "lower_mark_eV": -5.0, "upper_mark_eV": -0.1}, "Ag 4d": {"electrons_per_atom": 9.7, "centre_eV": -5.41, "lower_mark_eV": -6.1, "upper_mark_eV": -4.3}, "Au 5d": {"electrons_per_atom": 9.6, "centre_eV": -4.88, "lower_mark_eV": -5.9, "upper_mark_eV": -3.5}, "Sn 5s": {"electrons_per_atom": 1.5, "centre_eV": -7.56, "lower_mark_eV": -9.6, "upper_mark_eV": -2.5}, "Sn 5p": {"electrons_per_atom": 3.0, "centre_eV": -2.87, "lower_mark_eV": -6.3, "upper_mark_eV": -0.6}}, "states_at_the_fermi_level_per_eV_per_atom": 0.42, "mean_states_per_eV_per_atom_in_ranges_from_the_fermi_level": {"−1.5 to 0 eV": 0.5, "−0.3 to 0 eV": 0.44, "0 to 0.3 eV": 0.39, "0 to 1.5 eV": 0.51}, "shares_at_the_fermi_level_percent": {"Sn 5p": 42, "La 5d": 32, "La 4f": 6, "Ag 4d": 6, "Sn 5s": 5, "Au 5d": 3, "the rest": 7}, "states_at_the_fermi_level_per_eV_per_atom_of_its_element": {"La 5d": 0.67, "La 4f": 0.13, "Ag 4d": 0.078, "Au 5d": 0.12, "Sn 5s": 0.049, "Sn 5p": 0.44}}, "ground_state": {"method": "r²SCAN", "program": "our DFT code", "energy_above_hull_meV_per_atom": 30, "magnetic_order": "none"}, "notes_on_the_results": {"notes": ["Within 1.5 eV of the Fermi level the density of states, per eV and atom and averaged over about 0.1 eV, is highest (3.37) at the upper end of that range. Within 1.5 eV of the Fermi level it is lowest (0.084) at +0.60 eV."]}, "run_times": {"this_property": ["Our DFT code, r²SCAN single point with density of states (10 atoms, 192 k-points, 1,176-point k-mesh for the density of states): 38 s on 16 vCPUs (AMD EPYC)."]}}